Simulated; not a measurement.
{"formula": "NiSnF6", "space_group": "R-3", "property": "electronic permittivity and Born charges", "method": {"name": "HSE06 perturbation theory, with the ions held, on the structure from r²SCAN+U (U = 2.4 eV on Ni), in its magnetic order", "program": "dft", "known_error": "In our tests of HSE06 on 15 magnetic insulators, beside four in which it gave no value or didn't finish, the electronic permittivity was typically 6% from the measured one, and no crystal's mean error was much over 10%, except in two compounds of Eu, whose values were 20 and 51% too high."}, "notes": ["The indices and the reflectance, at normal incidence, hold well below the gap and above the vibrations, and the polarisability is by Clausius and Mossotti's relation. A single permittivity is a mean over directions, and the single index and the reflectance follow from the mean electronic permittivity. The principal indices are listed lowest first, and the birefringence is their spread.", "Tensors have x along a and y in the plane of a and b, and a Born tensor is that of the atom at its site's listed position, with a row for each direction of the field.", "The structure's stability wasn't tested in HSE06.", "The values leave out spin–orbit coupling.", "The remaining notes are on the crystal's structure and ground state.", "In our tests on five chlorides and bromides, the gap in r²SCAN with a U was up to 1.5 eV too narrow. We have tested no fluoride, whose gap may be several eV too narrow.", "r²SCAN+U can choose the wrong magnetic order, or give one to a crystal that really has none."], "structure": {"cell": {"a": 5.085, "c": 13.86}, "sites": [["Ni", "3a", 0, 0, 0], ["Sn", "3b", 0, 0, 0.5], ["F", "18f", 0.002, 0.3673, 0.2492]], "relaxed_in": "r²SCAN+U (U = 2.4 eV on Ni)", "starting_structure": "a calculated one from the Materials Project"}, "values": {"electronic_permittivity": 2.23, "refractive_index": 1.49, "principal_refractive_indices": [1.489, 1.489, 1.501], "birefringence": 0.012, "reflectance_below_the_gap": 0.039, "electronic_polarisability_Å3_per_formula_unit": 7.18, "electronic_permittivity_tensor": [[2.22, 0, 0], [0, 2.22, 0], [0, 0, 2.25]], "born_charges_e": [{"site": "Ni", "mean": 2.27, "tensor": [[2.21, -0.24, 0], [0.24, 2.21, 0], [0, 0, 2.39]]}, {"site": "Sn", "mean": 3.94, "tensor": [[3.91, 0.28, 0], [-0.28, 3.91, 0], [0, 0, 3.99]]}, {"site": "F", "mean": -1.04, "tensor": [[-1.14, -0.28, 0.44], [-0.27, -0.9, 0.28], [0.44, 0.27, -1.06]]}]}, "ground_state": {"method": "r²SCAN+U", "program": "dft", "energy_above_hull_meV_per_atom": 0, "magnetic_order": "antiferromagnetic"}, "run_times": {"this_property": ["HSE06 single point (16 atoms, 16 k-points, spin-polarised): 43 s on 16 vCPUs (AMD EPYC).", "HSE06 DFPT permittivity and Born charges with their ground state (16 atoms, 16 k-points, spin-polarised): 4.3 min on 16 vCPUs (AMD EPYC).", "Together these used 81 vCPU-minutes."]}}